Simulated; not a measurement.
{"formula": "Sr4CaYCu4Co2O14", "space_group": "C2/m", "property": "magnetic moments under pressure", "method": {"name": "r²SCAN+U (U = 2.3 eV on Co), from cells of slightly less and more volume with the shape and atoms relaxed, at 0 K", "program": "dft", "known_error": "In our tests of r²SCAN on three strongly magnetic metals, the net moment's fall with pressure was within 12% of the measured one in two of them, but three times too small in YFe₂, and in 29 crystals whose d ln m/d ln V was 1 or more, another meta-GGA found no magnetic order in half, and typically differed by a factor of two in the rest."}, "notes": ["The remaining notes are on the crystal's structure and ground state.", "r²SCAN binds monovalent Cu in oxides too weakly against divalent Cu and the metal, by about 0.1 eV for each Cu atom in our test against measurement. So it makes Cu₂O unstable against CuO and Cu, though the real one is stable.", "r²SCAN+U can choose the wrong magnetic order, or give one to a crystal that really has none."], "caution": "The crystal's structure or ground state is in some doubt; see the notes after the results.", "values": {"log_moment_slope_with_log_volume": 0.36, "hydrostatic_bulk_modulus_GPa": 122}, "structure": {"cell": {"a": 7.62, "b": 7.575, "c": 12.132, "beta": 108.41}, "sites": [["Sr", "4i", 0.1423, 0, 0.2983], ["Sr", "4i", 0.3396, 0, 0.6978], ["Ca", "2a", 0, 0, 0], ["Y", "2b", 0, 0.5, 0], ["Cu", "8j", 0.1775, 0.2504, 0.8562], ["Co", "4h", 0, 0.3102, 0.5], ["O", "4i", 0.1903, 0, 0.8731], ["O", "4i", 0.3212, 0, 0.1316], ["O", "4i", 0.3253, 0, 0.4984], ["O", "8j", 0.0657, 0.2543, 0.1302], ["O", "8j", 0.0732, 0.2355, 0.6497]], "relaxed_in": "r²SCAN+U (U = 2.3 eV on Co)", "starting_structure": "a calculated one from the Materials Project"}, "ground_state": {"method": "r²SCAN+U", "program": "dft", "energy_above_hull_meV_per_atom": 17, "magnetic_order": "ferrimagnetic"}, "notes_on_the_results": {"notes": ["With 2% less and more volume (steps of 0.02 in ln V), and the shape and atoms relaxed, in the same magnetic order, the pressure changes by +2.57 and −2.31 GPa, which is a bulk modulus of 122 GPa. Each 1% of volume changes a by 0.31%, b by 0.29% and c by 0.39%, and the angles too.", "The integral of the spin density's size, which is 0.37 μB per atom, changes by −0.72% when squeezed and by +0.72% when stretched, so d ln m/d ln V is 0.36. The net moment changes by +0.003 and −0.035 μB per formula unit.", "The remaining notes are on the crystal's structure and ground state.", "The crystal comes out as a metal with its U, which suits insulators: a U favours moments, and an order of charges or orbitals that would open a gap can be missed."]}, "run_times": {"this_property": ["r²SCAN+U relaxation in a fixed cell, 7 runs (26 atoms, 243 k-points, spin-polarised): from 2.4 min (2 steps) to 5.4 min (5 steps) on 16 vCPUs (AMD EPYC), summing to 30 min."]}}